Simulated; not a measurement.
{"formula": "Mg2Al3TiS8", "space_group": "R-3m", "property": "lattice thermal conductivity", "of": {"temperature_K": 300}, "method": {"name": "the phonons' Boltzmann equation with three-phonon, four-phonon and isotope scattering but none by spins, and wave-like tunnelling between branches, on forces from r²SCAN", "program": "The DFT code, phono3py 4.13 and FourPhonon 1.3, with our own scripts for the force constants", "known_error": "In our test of r²SCAN near 300 K on 44 crystals that are bonded in three dimensions, it lay typically 13% above single crystals' measured values and 50% above polycrystals', and one in ten was off by a factor of 2. None of those was a metal or a magnet, or held hydrogen."}, "notes": ["The crystal is taken as perfectly ordered, and any mixing of its elements on one kind of site, as in a solid solution, would usually lower the conductivity, and greatly if their masses differ widely.", "The conductivity is a mean over directions, for the perfect lattice as it is at 0 K, whether or not that survives to this temperature.", "The force constants were fitted to the forces in 46 randomly displaced supercells, with Born charges found by perturbation theory with PBEsol+U, on the crystal as relaxed in that, with a U of 4 eV on Ti.", "The strongest bonds set the cubic forces' share, which says little of a loosely held atom.", "The carriers' medians are weighted by the heat that each mode carries, and that of the free path needn't be the product of the other two. These medians follow whichever modes still carry the heat, so more scattering can raise them.", "Branches are counted from the lowest at each wavevector.", "The phonons' mesh has 729 wavevectors, and a listed mode's share of the heat is that of all its equivalent wavevectors together. The modes nearest Γ also stand for the longer waves that the mesh misses, so their shares, and those of the lowest frequencies, depend on the mesh.", "Tunnelling between branches is in the conductivity, and is left out of the shares of the heat and of the medians.", "An element's sites are numbered in the order in which the structure lists them.", "The heat capacity and the diffusivity too are the vibrations' alone.", "Wavevectors q are in the reciprocal axes of the conventional cell.", "The remaining notes are on the crystal's structure and ground state.", "r²SCAN can choose the wrong magnetic order, or give one to a crystal that really has none."], "caution": "The crystal's structure or ground state is in some doubt; see the notes after the results.", "values": {"conductivity_W_per_m_K": 7.4, "conductivity_by_axis_W_per_m_K": {"a": 7.5, "b": 7.5, "c": 7.4}, "isotopically_pure_conductivity_W_per_m_K": 7.5, "conductivity_in_100_nm_grains_W_per_m_K": 4.6, "conductivity_by_axis_within_one_100_nm_grain_W_per_m_K": {"a": 4.7, "b": 4.7, "c": 4.5}, "frequency_below_which_heat_is_carried_in_100_nm_grains_cm-1": {"50%": 84, "90%": 243}, "percent_of_heat_by_the_lowest_three_branches_in_100_nm_grains": 65, "lattice_thermal_diffusivity_mm2_per_s": 4.0, "isochoric_heat_capacity_MJ_per_m3_K": 1.88, "heat_carriers": {"median_free_path_nm": 58, "median_speed_km_per_s": 3.7, "median_lifetime_ps": 12, "percent_of_heat_capacity_that_carries_half_the_heat": 0.72}, "frequency_below_which_heat_is_carried_cm-1": {"50%": 63, "90%": 196}, "percent_of_heat_by_frequency_cm-1": {"0 to 50": 37, "50 to 100": 38, "100 to 150": 9, "150 to 200": 7, "200 to 250": 4, "250 to 300": 3, "over 300": 3}, "percent_of_heat_by_branch": {"1": 22, "2": 31, "3": 25, "4": 1, "5": 2, "6": 2, "7 to 42": 17}, "modes_that_carry_the_most_heat": [{"branch": 3, "at": "q = (1/9, 0, 0)", "equivalent_wavevectors": 6, "frequency_cm-1": 43, "speed_km_per_s": 7.3, "lifetime_ps": 37, "percent_of_heat": 6.1}, {"branch": 2, "at": "q = (1/9, 0, 0)", "equivalent_wavevectors": 6, "frequency_cm-1": 24, "speed_km_per_s": 4.2, "lifetime_ps": 80, "percent_of_heat": 4.4}, {"branch": 3, "at": "q = (0, 0, 1/3)", "equivalent_wavevectors": 2, "frequency_cm-1": 48, "speed_km_per_s": 7.5, "lifetime_ps": 50, "percent_of_heat": 3.4}, {"branch": 1, "at": "q = (1/9, 0, 0)", "equivalent_wavevectors": 6, "frequency_cm-1": 18, "speed_km_per_s": 3.3, "lifetime_ps": 87, "percent_of_heat": 3.0}, {"branch": 3, "at": "q = (1/9, 0, 1/3)", "equivalent_wavevectors": 6, "frequency_cm-1": 62, "speed_km_per_s": 6.9, "lifetime_ps": 20, "percent_of_heat": 2.8}, {"branch": 2, "at": "q = (1/9, 0, 1/3)", "equivalent_wavevectors": 6, "frequency_cm-1": 37, "speed_km_per_s": 4.3, "lifetime_ps": 50, "percent_of_heat": 2.7}, {"branch": 1, "at": "q = (0, 1/9, 1/3)", "equivalent_wavevectors": 6, "frequency_cm-1": 35, "speed_km_per_s": 4.5, "lifetime_ps": 45, "percent_of_heat": 2.6}, {"branch": 3, "at": "q = (0, 1/9, 1/3)", "equivalent_wavevectors": 6, "frequency_cm-1": 56, "speed_km_per_s": 6.5, "lifetime_ps": 18, "percent_of_heat": 2.3}], "heat_capacity_weighted_anharmonic_linewidth_percent_of_frequency": 1.8, "cubic_forces_at_classical_thermal_displacements_percent_of_harmonic": 18, "four_phonon_percent_of_heat_carrying_phonons_scattering": 4, "tunnelling_percent_of_conductivity": 6}, "structure": {"cell": {"a": 7.232, "c": 17.81}, "sites": [["Mg", "6c", 0, 0, 0.3745], ["Al", "9d", 0.5, 0, 0.5], ["Ti", "3a", 0, 0, 0], ["S", "6c", 0, 0, 0.2376], ["S", "18h", 0.1532, 0.8468, 0.0894]], "relaxed_in": "r²SCAN", "starting_structure": "a calculated one from the Materials Project"}, "ground_state": {"method": "r²SCAN", "program": "dft", "energy_above_hull_meV_per_atom": 48, "magnetic_order": "antiferromagnetic"}, "notes_on_the_results": {"notes": ["The forces are those of the antiferromagnetic state that was calculated, at 0 K. Its spins then have less symmetry than the crystal, so the fit averages the force constants over their domains, and misses the harmonic forces by 3.4%. Heat that the spins carry is left out, and so is their scattering of phonons. That scattering would lower the lattice's part, above all where the spins are disordered. In our test at 300 K, MnF₂, MnO and MnTe, and NiO and Fe₂O₃ with a U, came out at 0.7 to 1.4 times their measured conductivities, but Cr₂O₃ at 3.4 times.", "The conductivity would be 4% higher without four-phonon scattering, and unchanged in the relaxation-time approximation.", "Our own correction for the longest sound waves, which phono3py's mesh samples poorly, gives 13% of the conductivity.", "The grains' walls are taken to scatter every phonon. The conductivity in grains includes 0.45 W/(m K) of tunnelling, which was calculated again with the walls' scattering added to the modes' widths. The values by axis within one grain include tunnelling.", "Tunnelling isn't calculated again for the mean values without four-phonon scattering and with one isotope of each element, but is held at 0.46 W/(m K).", "By the fitted force constants, the lowest optical mode at Γ is 128 cm⁻¹, with 39% of its kinetic energy on S (24% on S2 and 15% on S1), 38% on Ti and 23% on Al; and the lowest mode of the waves that double the cell, at q = (0, 0, 3/2), is 59 cm⁻¹, moving the atoms mostly perpendicular to c, with 66% of its kinetic energy on S (46% on S2 and 20% on S1) and 31% on Al. A mode can be low because its atoms are heavy, so these shares needn't show which atom is held most loosely. But a separate calculation by frozen waves gave 29 cm⁻¹ for the lowest mode of the waves that double the cell. So at least one of the two calculations is off there, and the conductivity may be too.", "A separate calculation of its harmonic spectrum, by frozen waves, found no imaginary mode at its own wavevectors.", "The remaining notes are on the crystal's structure and ground state.", "In its magnetic order, a distortion strains the crystal by up to 0.5% and shifts atoms by up to 0.03 Å, which is averaged out in the structure that is given.", "Without a U, the gap in r²SCAN of a compound with moments on an open d shell can be several times too narrow."]}, "run_times": {"this_property": ["Drawing of randomly displaced supercells: 2 s on 4 vCPUs (AMD EPYC).", "r²SCAN single point, 50 runs (spin-polarised): from 62 s (84 atoms, 4 k-points) to 8.3 min (140 atoms, 12 k-points) on 16 vCPUs (AMD EPYC), summing to 2.3 h.", "PBEsol+U single point, 2 runs (28 atoms, 24 k-points, spin-polarised): 21 to 22 s each on 4 vCPUs (AMD EPYC).", "PBEsol+U single point (28 atoms, 72 k-points, spin-polarised): 16 s on 16 vCPUs (AMD EPYC).", "PBEsol+U search for the lowest filling of the orbitals (28 atoms, 4 k-points, spin-polarised, light settings): 77 s on 4 vCPUs (AMD EPYC).", "PBEsol+U relaxation (28 atoms, 24 k-points, spin-polarised, 5 steps): 15 s on 16 vCPUs (AMD EPYC).", "PBEsol+U single point with band energies, 2 runs (28 atoms, 72 k-points, spin-polarised): 15 s (bands at 5 k-points) and 22 s (bands at 53 k-points) on 16 vCPUs (AMD EPYC).", "PBEsol+U DFPT permittivity and Born charges with their ground state (28 atoms, 36 k-points, further k-points of its own for the field's response, spin-polarised): 2.4 min on 16 vCPUs (AMD EPYC).", "phono3py and FourPhonon, phonon Boltzmann transport with three-phonon scattering and randomly sampled four-phonon processes, after a fit of force constants to given forces (14 atoms, 729 three-phonon q-points): 5.5 min on 16 vCPUs (AMD EPYC).", "Together these used 40 vCPU-hours."]}}